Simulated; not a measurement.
{"formula": "CuZn2Al", "space_group": "Pmmn", "property": "electric field gradients and quadrupole couplings", "method": {"name": "r²SCAN", "program": "dft", "known_error": "In our tests on 74 crystals, 83 quadrupole couplings of various elements lay typically 10% from the measured ones, and within 25% four times in five, though small ones can be far off."}, "notes": ["The gradients are for atoms at rest. Vzz is the tensor's principal value of largest size. A coupling is the size of eQVzz/h, for the isotope's tabulated quadrupole moment Q (Stone, IAEA, INDC(NDS)-0833, 2021)."], "caution": "Some of these results are doubtful; see the notes after them.", "structure": {"origin_choice": 2, "cell": {"a": 4.536, "b": 5.207, "c": 4.601}, "sites": [["Cu", "2a", 0.25, 0.25, 0.1628], ["Zn", "4e", 0.25, 0.0015, 0.6588], ["Al", "2b", 0.25, 0.75, 0.1495]], "relaxed_in": "r²SCAN", "starting_structure": "a calculated one from the Alexandria database"}, "values": {"sites": {"Cu": {"Vzz_1e21_V_per_m2": 1.12, "asymmetry": 0.47, "Vzz_axis": "along a", "isotope": "63Cu", "quadrupole_coupling_size_MHz": 5.94, "highest_NQR_line_MHz": 3.08}, "Zn": {"Vzz_1e21_V_per_m2": 2.22, "asymmetry": 0.29, "isotope": "67Zn", "quadrupole_coupling_size_MHz": 6.54, "highest_NQR_line_MHz": 1.93}, "Al": {"Vzz_1e21_V_per_m2": 1.36, "asymmetry": 0.24, "isotope": "27Al", "quadrupole_coupling_size_MHz": 4.82, "highest_NQR_line_MHz": 1.43}}}, "ground_state": {"method": "r²SCAN", "program": "dft", "energy_above_hull_meV_per_atom": 63, "magnetic_order": "none"}, "notes_on_the_results": {"notes": ["By Löwdin's projections, Cu's d orbitals hold 9.76 electrons, and dxy + dx²−y² − (dxz + dyz)/2 − dz² is −0.01, with z along the axis of Vzz. These counts move charge from anions to cations, so they compare only between sites with like neighbours, and to about 0.03 electron. A positive imbalance makes Vzz more positive, but uneven p orbitals, which aren't counted, often outweigh it.", "At Zn and Al, a coarser mesh of k-points may change the gradient by up to a quarter, or by 0.04 × 10²¹ V/m² where it is small."]}, "run_times": {"this_property": ["r²SCAN single point with electric field gradients, 2 runs (8 atoms): 12 s (1,760 k-points) and 20 s (3,456 k-points) on 16 vCPUs.", "r²SCAN single point (8 atoms, 784 k-points): 25 s on 4 vCPUs (AMD EPYC).", "Together these used 10 vCPU-minutes."]}}